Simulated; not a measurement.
{"formula": "AgBSe2", "space_group": "P-1", "property": "surface energy and band edges", "of": {"face": "(0 1 -1)", "termination": "Se, with B at 0.21 Å and Ag at 1.65 Å beneath it as cut"}, "method": {"name": "r²SCAN+rVV10 on a slab, with HSE06 for the band edges that are marked so", "program": "dft", "known_error": "In our tests on ten faces, ionisation energies were on average 0.4 eV off in HSE06 and 0.8 in r²SCAN, and up to 1.1 and 1.7 too low (MgO), and seven faces' affinities 0.3 and 0.4 eV off on average, and up to 0.9 and 1.2; the surface energy is untested."}, "notes": ["Layers, chains or molecules can stay where the learned potential left them, with forces under the limit, so the outer atoms' moves are unsure.", "The cut isn't flat, but goes round some atoms.", "The cut breaks 3.7 B–Se (2.02 Å) bonds per nm², for the two new faces together.", "The slab is bare and stoichiometric. A learned potential (PET-OMat) chose its cut and starting positions, from which r²SCAN+rVV10 relaxed it, with its middle held. A reconstruction may have been missed.", "The remaining notes are on the crystal's structure and ground state.", "r²SCAN+rVV10 puts Cu's and Ag's filled d levels too high, so such a compound's gap is typically 0.6 to 1.1 eV too narrow, and can close."], "caution": "Some of these results are doubtful; see the notes after them.", "values": {"surface_energy_J_per_m2": 0.27, "ionisation_energy_eV": 5.66, "electron_affinity_eV": 4.54, "ionisation_energy_hse06_eV": 5.95, "electron_affinity_hse06_eV": 4.28, "gap_at_face_eV": 1.12, "tensile_surface_stress_averaged_over_directions_N_per_m": 0.1, "outer_atoms_move_out_from_slab_middle_A": {"Se": 0.02}}, "structure": {"cell": {"a": 4.411, "b": 7.189, "c": 7.056, "alpha": 59.59, "beta": 85.59, "gamma": 88.16}, "sites": [["Ag", "2i", 0.245, 0.1204, 0.5056], ["B", "2i", 0.1033, 0.5802, 0.6024], ["Se", "2i", 0.1013, 0.7085, 0.2771], ["Se", "2i", 0.2682, 0.6894, 0.7714]], "relaxed_in": "r²SCAN+rVV10", "starting_structure": "a calculated one from the Alexandria database", "slab": {"atoms": 40, "thickness_A": 17.7, "surface_cell": {"a": 4.41, "b": 12.36, "gamma": 93.6}}}, "ground_state": {"method": "r²SCAN+rVV10", "program": "dft", "energy_above_hull_meV_per_atom": 117, "magnetic_order": "none"}, "notes_on_the_results": {"notes": ["Relaxing moves Ag atoms by up to 1.7 Å, so the values are of a face that has rearranged, and may no longer end as it was cut.", "Another cut of this face gives 0.29 J/m².", "The remaining notes are on the crystal's structure and ground state.", "Another structure of this formula, one built by analogy with a form of CuBSe₂, in space group I-42d, lies 71 meV per atom below the crystal."]}, "run_times": {"this_property": ["The learned potential PET-OMat, first guess at the structure, which DFT may not use (8 atoms): 13 s on 4 vCPUs (AMD EPYC).", "The learned potential PET-OMat, screening and relaxations of candidate slabs, 3 runs (at most 128 atoms): from 62 s (1 face) to 2.9 min (12 faces) on 16 vCPUs, summing to 5.0 min.", "r²SCAN+rVV10 relaxation in a fixed cell, 8 runs (cell with vacuum): from 11 s (24 atoms, 12 k-points, 5 steps) to 65 s (40 atoms, 8 k-points, 6 steps) on 16 vCPUs, summing to 5.2 min.", "r²SCAN+rVV10 single point, 9 runs (cell with vacuum): from 7 s (24 atoms, 15 k-points) to 49 s (32 atoms, 9 k-points) on 16 vCPUs, summing to 3.5 min.", "r²SCAN+rVV10 single point, 6 runs: from 14 s (8 atoms, 60 k-points) to 30 s (24 atoms, 3 k-points, cell with vacuum) on 4 vCPUs (Intel Xeon), summing to 2.2 min.", "r²SCAN+rVV10 single point with band energies, 4 runs (cell with vacuum): from 26 s (32 atoms, 15 k-points, bands at 35 k-points) to 97 s (40 atoms, 10 k-points, bands at 26 k-points) on 16 vCPUs, summing to 3.5 min.", "r²SCAN+rVV10 single point with band energies, 2 runs (8 atoms, bands at 1 k-point): 13 s (45 k-points) and 21 s (96 k-points) on 4 vCPUs (Intel Xeon).", "HSE06 single point with band energies (8 atoms, 96 k-points, bands at 1 k-point): 35 s on 16 vCPUs (AMD EPYC).", "HSE06 single point, 4 runs (cell with vacuum): from 21 s to 46 s (both of those: 24 atoms, 3 k-points) on 16 vCPUs, summing to 2.2 min.", "Together these used 5.5 vCPU-hours.", "These runs were for 4 cuts of its faces together."]}}